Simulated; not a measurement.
{"material": "amorphous SiO₂/largely crystalline HfO₂ with an oxide layer of 75% Ra and 25% Dy", "family": "dipole layers between amorphous silica and largely crystalline hafnia", "design": {"dopant": "Ra", "codopant": "Dy", "share": 25}, "added_cations_1e14_per_cm2": {"Dy": 1.81, "Ra": 5.44}, "method": "Learned potentials made this structure. NEP89 quenched the two films, and PET-MAD relaxed them, and then, with every mass set to 25 u, melted the middle of the stack at 5000 K, held it at 3200 K for 4.5 ps, cooled it to 1400 K in 9 ps and then to 100 K, and relaxed it. r²SCAN in our DFT code at 500 eV (PAW, Γ point, dipole correction) then relaxed it for up to 12 steps, towards 0.12 eV/Å. Atoms tagged 0 stayed where the potentials put them, and those tagged 2 moved as one body. The undoped stacks' and crystalline oxides' values were calculated beforehand in our DFT code, with the same PAW files. A threshold shift is the vacuum step of a blank, which is the same stack with a layer of HfO₂, less this stack's. The learned potential is poor for open 4f shells, so it melted Y in place of Dy, and only the DFT relaxation tells the two apart. There Dy is trivalent, with its 4f electrons held in the core, so their levels are left out of the gap.", "check_against_measurements": "This method missed its check: for six elements, differences between mean shifts were 0.32 V off, where 0.25 was allowed and predicting no change gives 0.44. That supports a large change's direction, and not its size. The other quantities are unchecked. Measured with Dy alone, in other stacks: about −0.25 V from a 1 nm cap, of which an unknown share reached the interface (Van Elshocht et al., Journal of Vacuum Science and Technology B 27, 209, 2009). No measured shift was compared for Ra.", "limits": "There is no silicon channel, gate metal or fixed charge, and the layer was put at the interface by hand. The potentials have no explicit long-range electrostatics. PET-MAD's energies favour large dipoles more than r²SCAN's do, so it probably exaggerates differences between layers. The slab's free faces can set its gap. The melt's height is fixed by an assumed volume for each oxide, which the added thickness mostly repeats.", "note": "This is one small glass. Its step scatters from glass to glass by 0.6 to 1.2 V, depending on the layer, so only the mean of many is a prediction. A state's shares are as our DFT code divides it among the atoms, and another division would give other shares.", "caution": "Some of these results are doubtful; see the notes after them.", "zero_of_the_shifts": "The blank only adds HfO₂ to HfO₂, which should shift nothing, yet its vacuum step lies 0.26 ± 0.05 V from that of the stack with no layer, for an unknown cause. So the zero of these shifts is unsure by about that much, and those from the blank were mostly more negative than the measured ones.", "threshold_shift_of_all_cells_V": {"mean": -1.025, "standard_error": 0.08, "cells": 124, "mean_from_the_stack_with_no_layer": -0.768}, "r2SCAN": {"vacuum_step_hafnia_less_silica_eV": -1.665, "slab_gap_eV": 3.706, "highest_filled_state_shares": {"Si": 0.04, "O": 0.95, "Hf": 0.0, "Ra": 0.0, "Dy": 0.01}, "lowest_empty_state_shares": {"Si": 0.0, "O": 0.39, "Hf": 0.61, "Ra": 0.0, "Dy": 0.0}, "threshold_shift_V": 0.06, "largest_force_left_eV_per_angstrom": 0.226, "dopants": {"Dy": {"effective_coordination_number": 4.27, "oxygen_bond_angstrom": 2.196, "share_of_its_oxygens_on_Si": 1.0, "share_of_its_oxygens_on_Hf": 0.0}, "Ra": {"effective_coordination_number": 5.35, "oxygen_bond_angstrom": 2.774, "share_of_its_oxygens_on_Si": 0.58, "share_of_its_oxygens_on_Hf": 0.5}}, "Si_O_Si_bridges": 41, "oxygens_on_one_Si": 14, "O_O_bonds": 0}, "structure_from_the_learned_potentials": {"cell_angstrom": [10.5, 10.5, 30.0], "elements": "Si Si O O Si O O Si O Si Si Si O O O O Si Si O O O O Si O O O O O Si O Si O O O O O Si O Si O Si O O O O O O O O O Si O Si Si Si Si O Si O O O O O Si Si O O O O O O Si O Hf O Hf O O O O O O O O O Hf O Hf Hf O O O O O O Hf Hf O Hf Hf O O O O O O Hf Hf O Hf Hf Hf O O Hf O Hf O O Hf O Hf O O Hf Hf O Hf O O O O O O Hf O O O O Hf O Hf O O Ra Ra Dy O Ra Ra O O O O O Ra O O Dy Ra O", "tags": "01100001000110100010110101011010010101101011100000010111000111101101010122212111112121121221121211112112222111212221222222221211222111221122111111111111111111111", "positions_angstrom": [[4.136, 7.156, 6.4], [9.194, 10.373, 13.112], [4.534, 9.503, 18.982], [8.192, 3.64, 8.718], [0.783, 10.255, 6.052], [3.46, 0.611, 9.084], [5.888, 6.121, 8.619], [5.027, 4.518, 12.551], [10.328, 5.417, 7.997], [1.398, 2.364, 6.546], [1.23, 7.497, 5.971], [5.943, 7.222, 11.758], [7.228, 7.862, 11.031], [1.045, 3.868, 6.122], [2.252, 3.159, 9.792], [9.166, 0.664, 8.917], [3.33, 0.616, 7.477], [4.938, 7.411, 9.015], [5.62, 3.108, 13.027], [4.761, 0.127, 6.937], [4.599, 2.326, 10.517], [5.236, 7.796, 13.069], [5.347, 4.935, 7.596], [2.683, 0.58, 11.589], [4.253, 4.158, 8.506], [8.04, 2.935, 11.104], [7.31, 9.97, 7.153], [0.975, 6.34, 10.206], [8.599, 7.122, 10.543], [4.71, 5.647, 6.281], [8.765, 4.059, 10.216], [0.608, 2.029, 7.926], [0.932, 1.259, 5.416], [10.338, 3.854, 9.783], [3.703, 7.352, 7.959], [3.952, 4.619, 11.24], [5.804, 9.42, 7.221], [5.297, 0.042, 11.201], [1.502, 9.97, 11.945], [8.168, 1.87, 6.772], [9.916, 0.231, 10.287], [9.794, 10.191, 6.648], [8.324, 1.155, 13.632], [8.878, 9.118, 14.017], [1.358, 5.78, 12.766], [0.265, 6.257, 5.528], [1.03, 7.616, 7.6], [5.348, 8.243, 6.153], [2.071, 10.156, 7.07], [5.714, 8.797, 8.725], [7.937, 3.423, 7.145], [8.778, 10.447, 11.45], [8.584, 0.428, 7.395], [0.761, 2.65, 9.433], [3.782, 3.604, 9.945], [0.173, 5.95, 11.696], [6.418, 3.913, 6.968], [10.377, 4.962, 6.435], [2.784, 7.264, 5.543], [4.655, 7.314, 10.624], [9.644, 7.219, 11.793], [8.231, 5.609, 10.197], [6.239, 4.061, 17.036], [0.256, 6.779, 8.766], [4.019, 0.762, 10.611], [6.184, 5.617, 12.086], [2.973, 2.084, 6.847], [9.418, 7.665, 9.223], [0.846, 8.879, 5.201], [9.778, 4.631, 11.915], [8.918, 4.305, 6.19], [1.278, 1.912, 16.696], [3.571, 0.398, 24.735], [10.19, 7.396, 23.272], [6.057, 2.146, 22.972], [8.46, 5.729, 20.633], [6.054, 5.646, 22.979], [4.358, 7.446, 20.866], [10.141, 2.143, 19.318], [7.113, 9.028, 18.92], [4.801, 2.174, 18.992], [0.375, 0.145, 12.998], [0.805, 9.144, 22.979], [7.241, 7.389, 20.887], [0.803, 5.647, 22.985], [0.438, 7.371, 19.057], [7.436, 3.944, 20.685], [2.278, 2.147, 24.364], [6.143, 0.436, 18.912], [8.819, 3.895, 24.74], [8.78, 2.152, 22.776], [7.436, 2.261, 18.834], [9.904, 0.344, 21.172], [3.533, 2.153, 22.78], [7.434, 0.428, 20.609], [10.19, 3.896, 23.268], [3.704, 2.146, 20.69], [0.96, 0.513, 17.563], [0.728, 4.009, 19.509], [8.554, 2.176, 20.633], [6.055, 9.145, 22.976], [2.298, 0.698, 20.438], [9.964, 3.965, 21.136], [3.531, 9.144, 22.783], [3.568, 3.896, 24.738], [8.777, 5.645, 22.783], [2.276, 5.645, 24.368], [3.47, 9.36, 20.641], [4.643, 5.518, 19.067], [8.376, 9.08, 20.659], [2.276, 9.144, 24.367], [0.576, 0.217, 19.539], [8.819, 0.399, 24.73], [8.818, 7.396, 24.742], [7.526, 9.144, 24.364], [9.835, 5.487, 18.974], [10.194, 0.396, 23.263], [6.378, 3.895, 24.789], [3.528, 5.645, 22.782], [7.527, 2.147, 24.36], [3.568, 7.395, 24.736], [4.943, 0.397, 23.265], [6.38, 0.398, 24.789], [1.128, 3.894, 24.795], [3.474, 5.493, 20.648], [7.525, 5.645, 24.366], [7.191, 5.817, 18.903], [6.071, 3.964, 19.059], [1.13, 0.397, 24.79], [1.128, 7.398, 24.799], [6.377, 7.396, 24.792], [2.327, 3.655, 20.618], [4.759, 0.418, 21.162], [9.857, 7.361, 21.014], [4.94, 3.896, 23.264], [8.78, 9.142, 22.781], [4.798, 3.902, 21.104], [1.791, 8.847, 19.634], [0.806, 2.148, 22.976], [4.94, 7.394, 23.266], [10.492, 2.174, 15.73], [5.833, 7.395, 19.068], [9.745, 9.185, 19.11], [1.799, 5.927, 19.638], [0.768, 2.968, 13.204], [8.779, 9.888, 16.434], [3.12, 6.866, 12.352], [2.17, 8.713, 12.644], [6.142, 6.433, 15.228], [2.864, 9.007, 16.637], [0.6, 9.622, 10.585], [0.327, 1.561, 10.568], [0.703, 7.68, 17.202], [5.26, 7.579, 17.187], [1.373, 3.232, 17.711], [8.864, 3.736, 16.959], [6.385, 0.477, 16.981], [4.171, 5.249, 13.725], [6.836, 1.521, 11.911], [5.029, 2.28, 15.667], [2.617, 1.563, 15.885]]}, "structure_after_r2SCAN": {"cell_angstrom": [10.5, 10.5, 30.0], "elements": "Si Si O O Si O O Si O Si Si Si O O O O Si Si O O O O Si O O O O O Si O Si O O O O O Si O Si O Si O O O O O O O O O Si O Si Si Si Si O Si O O O O O Si Si O O O O O O Si O Hf O Hf O O O O O O O O O Hf O Hf Hf O O O O O O Hf Hf O Hf Hf O O O O O O Hf Hf O Hf Hf Hf O O Hf O Hf O O Hf O Hf O O Hf Hf O Hf O O O O O O Hf O O O O Hf O Hf O O Ra Ra Dy O Ra Ra O O O O O Ra O O Dy Ra O", "tags": "01100001000110100010110101011010010101101011100000010111000111101101010122212111112121121221121211112112222111212221222222221211222111221122111111111111111111111", "positions_angstrom": [[4.136, 7.156, 6.4], [9.233, 10.434, 13.051], [5.032, 10.783, 18.667], [8.192, 3.64, 8.718], [0.783, 10.255, 6.052], [3.46, 0.611, 9.084], [5.888, 6.121, 8.619], [5.074, 4.696, 12.497], [10.328, 5.417, 7.997], [1.398, 2.364, 6.546], [1.23, 7.497, 5.971], [5.904, 7.372, 11.657], [7.189, 7.961, 10.886], [1.045, 3.868, 6.122], [2.229, 3.209, 9.797], [9.166, 0.664, 8.917], [3.33, 0.616, 7.477], [4.938, 7.411, 9.015], [5.661, 3.292, 12.971], [4.761, 0.127, 6.937], [4.575, 2.379, 10.512], [5.256, 8.032, 12.94], [5.347, 4.935, 7.596], [2.689, 0.664, 11.574], [4.253, 4.158, 8.506], [7.964, 3.024, 11.084], [7.31, 9.97, 7.153], [0.935, 6.381, 10.225], [8.558, 7.184, 10.468], [4.71, 5.647, 6.281], [8.753, 4.119, 10.222], [0.608, 2.029, 7.926], [0.932, 1.259, 5.416], [10.326, 3.867, 9.799], [3.703, 7.352, 7.959], [3.951, 4.701, 11.21], [5.804, 9.42, 7.221], [5.327, 0.133, 11.215], [1.527, 10.022, 11.89], [8.168, 1.87, 6.772], [9.924, 0.231, 10.268], [9.794, 10.191, 6.648], [8.486, 1.294, 13.52], [8.818, 9.282, 14.06], [1.258, 5.93, 12.818], [0.265, 6.257, 5.528], [1.03, 7.616, 7.6], [5.348, 8.243, 6.153], [2.071, 10.156, 7.07], [5.714, 8.797, 8.725], [7.937, 3.423, 7.145], [8.8, 10.41, 11.42], [8.584, 0.428, 7.395], [0.746, 2.67, 9.429], [3.764, 3.653, 9.951], [0.11, 6.043, 11.708], [6.418, 3.913, 6.968], [10.377, 4.962, 6.435], [2.784, 7.264, 5.543], [4.581, 7.369, 10.59], [9.547, 7.295, 11.771], [8.224, 5.669, 10.114], [6.822, 5.396, 16.706], [0.256, 6.779, 8.766], [4.037, 0.813, 10.605], [6.2, 5.788, 11.993], [2.973, 2.084, 6.847], [9.429, 7.704, 9.177], [0.846, 8.879, 5.201], [9.717, 4.718, 11.879], [8.918, 4.305, 6.19], [1.513, 3.113, 16.339], [4.071, 1.745, 24.389], [10.691, 8.743, 22.925], [6.557, 3.494, 22.625], [8.987, 7.071, 20.275], [6.554, 6.993, 22.632], [4.86, 8.763, 20.553], [10.7, 3.437, 19.024], [7.622, 10.382, 18.624], [5.282, 3.541, 18.64], [0.404, 0.173, 12.951], [1.306, 10.491, 22.633], [7.775, 8.723, 20.578], [1.303, 6.994, 22.638], [0.965, 8.688, 18.699], [7.979, 5.292, 20.355], [2.778, 3.494, 24.017], [6.612, 1.776, 18.63], [9.319, 5.242, 24.394], [9.28, 3.499, 22.43], [7.944, 3.579, 18.527], [10.422, 1.66, 20.852], [4.033, 3.5, 22.433], [7.968, 1.765, 20.309], [10.69, 5.243, 22.922], [4.215, 3.486, 20.343], [1.629, 1.8, 17.332], [1.203, 5.322, 19.086], [9.081, 3.505, 20.261], [6.556, 10.492, 22.63], [2.829, 2.005, 20.152], [10.513, 5.321, 20.776], [4.031, 10.491, 22.436], [4.069, 5.243, 24.392], [9.277, 6.992, 22.437], [2.777, 6.992, 24.022], [3.975, 10.684, 20.308], [5.17, 6.823, 18.747], [8.895, 10.415, 20.315], [2.776, 10.492, 24.02], [1.119, 1.495, 19.237], [9.319, 1.746, 24.384], [9.318, 8.743, 24.395], [8.026, 10.492, 24.018], [10.341, 6.827, 18.596], [10.694, 1.744, 22.917], [6.878, 5.242, 24.443], [4.028, 6.992, 22.435], [8.028, 3.494, 24.014], [4.068, 8.742, 24.39], [5.444, 1.744, 22.919], [6.88, 1.745, 24.443], [1.628, 5.242, 24.449], [3.98, 6.812, 20.283], [8.026, 6.992, 24.02], [7.722, 7.174, 18.57], [6.657, 5.312, 18.68], [1.631, 1.744, 24.443], [1.628, 8.745, 24.453], [6.878, 8.744, 24.446], [2.855, 4.953, 20.111], [5.294, 1.758, 20.807], [10.382, 8.699, 20.693], [5.44, 5.243, 22.918], [9.28, 10.489, 22.435], [5.289, 5.227, 20.803], [2.293, 10.146, 19.362], [1.306, 3.495, 22.63], [5.44, 8.741, 22.919], [10.533, 3.101, 15.647], [6.332, 8.734, 18.726], [10.259, 10.499, 18.76], [2.303, 7.243, 19.295], [0.958, 3.004, 12.993], [9.11, 11.176, 16.224], [3.102, 6.9, 12.388], [2.222, 8.782, 12.563], [6.869, 7.643, 14.948], [3.468, 10.304, 16.353], [0.638, 9.65, 10.532], [0.315, 1.573, 10.548], [1.318, 8.972, 16.872], [5.819, 8.858, 16.872], [1.674, 4.541, 17.199], [9.42, 5.282, 16.382], [6.698, 1.763, 16.722], [4.222, 5.428, 13.656], [6.82, 1.655, 12.009], [5.072, 3.671, 15.688], [2.628, 2.834, 15.209]]}, "notes_on_the_results": {"known_limit": "Where our DFT code holds a lanthanide's 4f shell in the core, it uses pslibrary's PAW files with an added f projector. That projector was set by agreement with VASP, so a repeat in VASP isn't wholly independent. "}, "run_times": ["melt and quench of 2 cells with the learned potential PET-MAD, 64 runs (161 atoms): 2,037 to 5,938 s each on 4 vCPUs (AMD EPYC, Intel Xeon).", "r²SCAN relaxation in our DFT code, 127 runs (161 atoms): 320 to 2,757 s each on 16 vCPUs (AMD EPYC, Intel Xeon).", "HSE06 single point in our DFT code, 4 runs (161 atoms): 553 to 1,303 s each on 16 vCPUs (AMD EPYC, Intel Xeon)."]}